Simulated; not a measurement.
{"formula": "RuO2", "space_group": "Pa-3", "property": "the elastic constants, and the bulk, shear and Young's moduli", "method": {"name": "small strains, starting from the crystal as relaxed in AM05", "program": "VASP 6.6.1", "run_in": "AM05", "as_run": ["VASP strained the relaxed crystal, in AM05."], "in_general": "The cell is strained slightly along each independent direction, its atoms are relaxed, and the elastic constants are read from the stresses, in the ground state's own method and magnetic order. The moduli are Hill's means for a dense polycrystal at 0 K. They say how a perfect crystal gives at first, and nothing of when it yields or breaks. Our DFT code, VASP or ABINIT gives the forces and stresses, and our own scripts fit the constants to them. Outside our DFT code they also relax the atoms, and they correct VASP's stress for its cutoff."}, "notes": ["VASP strained the relaxed crystal, in AM05."], "values": {"bulk_modulus_in_GPa": 310, "shear_modulus_in_GPa": 161, "Young's_modulus_in_GPa": 411}, "structure": {"cell": {"a": 4.815}, "sites": [["Ru", "4a", 0, 0, 0], ["O", "8c", 0.3508, 0.3508, 0.3508]], "relaxed_in": "AM05", "starting_structure": "a calculated one from the Materials Project"}, "notes_on_the_results": {"notes": ["Elastic constants in GPa (atoms relaxed under strains of about 2%): C₁₁ = 502, C₁₂ = 214, C₄₄ = 173.", "A polycrystal, by Hill's mean: bulk modulus 310 GPa, shear modulus 161 GPa, Young's modulus 411 GPa, Poisson's ratio 0.28."]}, "run_times": {"this_calculation": ["The learned potential PET-OMat, finite-difference Hessian to precondition DFT's relaxation, 2 runs (12 atoms): 12 to 13 s each on 4 vCPUs (Intel Xeon).", "VASP, AM05 relaxation in a fixed cell for the elastic constants, 2 runs (12 atoms, 12×12×12 k-mesh, 3 steps): 22 to 27 min each on 16 vCPUs (AMD EPYC).", "Together these used 13 vCPU-hours."]}}